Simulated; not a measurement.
{"material": "amorphous SiO₂/largely crystalline HfO₂ with an oxide layer of 75% Dy and 25% Ba", "family": "dipole layers between amorphous silica and largely crystalline hafnia", "design": {"dopant": "Dy", "codopant": "Ba", "share": 25}, "added_cations_1e14_per_cm2": {"Ba": 1.81, "Dy": 5.44}, "method": "Learned potentials made this structure. NEP89 quenched the two films, and PET-MAD relaxed them, and then, with every mass set to 25 u, melted the middle of the stack at 5000 K, held it at 3200 K for 4.5 ps, cooled it to 1400 K in 9 ps and then to 100 K, and relaxed it. r²SCAN in our DFT code at 500 eV (PAW, Γ point, dipole correction) then relaxed it for up to 12 steps, towards 0.12 eV/Å. Atoms tagged 0 stayed where the potentials put them, and those tagged 2 moved as one body. The undoped stacks' and crystalline oxides' values were calculated beforehand in our DFT code, with the same PAW files. A threshold shift is the vacuum step of a blank, which is the same stack with a layer of HfO₂, less this stack's. The learned potential is poor for open 4f shells, so it melted Y in place of Dy, and only the DFT relaxation tells the two apart. There Dy is trivalent, with its 4f electrons held in the core, so their levels are left out of the gap.", "check_against_measurements": "This method missed its check: for six elements, differences between mean shifts were 0.32 V off, where 0.25 was allowed and predicting no change gives 0.44. That supports a large change's direction, and not its size. The other quantities are unchecked. No measured shift was compared for Ba. Measured with Dy alone, in other stacks: about −0.25 V from a 1 nm cap, of which an unknown share reached the interface (Van Elshocht et al., Journal of Vacuum Science and Technology B 27, 209, 2009).", "limits": "There is no silicon channel, gate metal or fixed charge, and the layer was put at the interface by hand. The potentials have no explicit long-range electrostatics. PET-MAD's energies favour large dipoles more than r²SCAN's do, so it probably exaggerates differences between layers. The slab's free faces can set its gap. The melt's height is fixed by an assumed volume for each oxide, which the added thickness mostly repeats.", "note": "This is one small glass. Its step scatters from glass to glass by 0.6 to 1.2 V, depending on the layer, so only the mean of many is a prediction. A state's shares are as our DFT code divides it among the atoms, and another division would give other shares.", "caution": "Some of these results are doubtful; see the notes after them.", "zero_of_the_shifts": "The blank only adds HfO₂ to HfO₂, which should shift nothing, yet its vacuum step lies 0.26 ± 0.05 V from that of the stack with no layer, for an unknown cause. So the zero of these shifts is unsure by about that much, and those from the blank were mostly more negative than the measured ones.", "threshold_shift_of_all_cells_V": {"mean": -0.667, "standard_error": 0.075, "cells": 128, "mean_from_the_stack_with_no_layer": -0.402}, "r2SCAN": {"vacuum_step_hafnia_less_silica_eV": -1.019, "slab_gap_eV": 4.533, "highest_filled_state_shares": {"O": 0.95, "Si": 0.0, "Hf": 0.04, "Ba": 0.0, "Dy": 0.0}, "lowest_empty_state_shares": {"O": 0.4, "Si": 0.0, "Hf": 0.59, "Ba": 0.0, "Dy": 0.0}, "threshold_shift_V": -0.258, "largest_force_left_eV_per_angstrom": 0.183, "dopants": {"Ba": {"effective_coordination_number": 4.78, "oxygen_bond_angstrom": 2.772, "share_of_its_oxygens_on_Si": 0.62, "share_of_its_oxygens_on_Hf": 0.38}, "Dy": {"effective_coordination_number": 6.02, "oxygen_bond_angstrom": 2.295, "share_of_its_oxygens_on_Si": 0.36, "share_of_its_oxygens_on_Hf": 0.64}}, "Si_O_Si_bridges": 44, "oxygens_on_one_Si": 8, "O_O_bonds": 0}, "structure_from_the_learned_potentials": {"cell_angstrom": [10.5, 10.5, 29.0], "elements": "O O O O O O Si O Si Si Si O O O O O Si Si Si O O O O O O Si Si Si O O O Si O O O O Si O O O O Si O O O O Si Si O O Si Si O O Si O O O O O Si Si Si Si O O O Si O O O Si O O Hf O O Hf Hf Hf O O O Hf O O O O Hf O O O Hf O O Hf O O O O Hf O Hf O O Hf O O O O O O Hf Hf Hf O Hf Hf O O O Hf Hf O Hf O O O Hf O Hf O O O O O O O O Hf Hf O O Hf Ba Dy Dy O Dy O O O O O O Dy O Ba O O Dy Dy O", "tags": "0100011001001011101011011001110111101000011011110111000011000001101010102222111211211221221221212221112212222111221111111222111212112121212222111111111111111111111", "positions_angstrom": [[2.609, 7.785, 8.058], [6.742, 5.5, 11.758], [5.663, 5.964, 8.275], [4.306, 8.141, 6.11], [8.296, 1.01, 5.947], [7.43, 8.023, 11.876], [9.209, 2.288, 10.977], [8.242, 5.737, 7.27], [5.286, 4.387, 8.209], [0.431, 6.722, 11.67], [10.488, 8.053, 6.224], [6.395, 3.799, 7.2], [2.033, 4.126, 9.998], [2.153, 3.563, 5.49], [5.518, 3.73, 9.631], [1.151, 9.646, 9.405], [2.515, 4.34, 11.569], [8.825, 5.439, 5.784], [1.248, 8.091, 8.919], [3.838, 4.085, 7.547], [5.204, 1.205, 10.127], [2.624, 3.035, 12.488], [0.274, 1.742, 5.78], [7.65, 2.3, 10.47], [7.197, 0.055, 12.525], [6.728, 1.001, 6.277], [0.624, 3.317, 6.024], [6.931, 0.213, 14.155], [7.738, 6.792, 9.582], [10.012, 3.347, 9.998], [6.477, 1.127, 7.905], [5.826, 0.158, 9.048], [5.015, 9.198, 11.958], [6.782, 9.733, 9.992], [5.635, 3.068, 12.022], [6.797, 8.0, 7.294], [0.913, 3.299, 9.147], [1.538, 8.068, 5.706], [9.853, 0.628, 7.974], [2.889, 5.972, 6.035], [6.051, 10.086, 5.853], [4.304, 9.521, 13.413], [1.409, 1.74, 9.127], [4.785, 4.361, 5.13], [5.686, 9.627, 14.405], [3.987, 5.138, 11.641], [6.054, 2.525, 10.551], [0.335, 0.532, 9.264], [9.567, 6.902, 5.486], [1.408, 5.449, 12.165], [6.595, 9.381, 11.573], [7.816, 6.607, 11.183], [9.976, 4.324, 5.454], [4.895, 9.647, 8.175], [7.15, 6.618, 8.087], [6.222, 2.207, 5.293], [3.505, 0.407, 13.478], [0.999, 7.15, 10.2], [7.487, 4.775, 5.021], [0.604, 3.731, 7.579], [3.409, 4.463, 6.013], [5.507, 8.925, 6.856], [6.265, 3.812, 5.579], [5.416, 4.711, 12.341], [3.597, 8.204, 14.044], [0.049, 7.833, 7.876], [9.368, 2.512, 12.553], [2.859, 7.511, 6.475], [9.353, 6.221, 11.576], [9.984, 9.557, 5.875], [9.941, 0.818, 10.614], [9.77, 0.587, 6.368], [8.896, 3.709, 21.965], [1.903, 8.96, 21.972], [7.146, 10.374, 22.45], [3.646, 1.314, 23.979], [1.515, 2.333, 18.385], [1.932, 8.73, 16.677], [2.103, 3.569, 19.842], [5.398, 2.461, 23.553], [3.326, 6.928, 16.461], [5.735, 2.25, 18.127], [3.651, 9.005, 23.93], [1.768, 3.454, 16.464], [0.455, 9.971, 15.972], [1.899, 6.238, 22.162], [7.149, 6.565, 23.974], [0.146, 4.598, 20.211], [7.148, 5.124, 22.449], [1.898, 3.71, 21.968], [2.214, 4.544, 14.947], [5.401, 3.707, 21.966], [3.647, 10.373, 22.454], [7.125, 4.934, 20.236], [8.898, 8.958, 21.968], [7.134, 6.369, 18.284], [0.149, 6.564, 23.977], [5.396, 0.987, 22.165], [7.148, 1.315, 23.975], [8.699, 10.067, 18.09], [0.129, 6.196, 18.765], [3.61, 4.937, 20.21], [8.897, 2.462, 23.55], [3.649, 3.756, 23.924], [0.575, 7.36, 15.779], [1.9, 7.709, 23.554], [1.898, 0.988, 22.164], [0.147, 1.316, 23.977], [3.65, 6.563, 23.975], [3.726, 2.414, 19.816], [5.298, 7.546, 18.159], [3.624, 7.619, 19.972], [0.148, 10.375, 22.453], [3.648, 5.124, 22.448], [8.969, 8.846, 19.816], [8.884, 2.218, 18.466], [5.429, 3.547, 19.713], [3.667, 6.286, 18.447], [7.096, 2.397, 20.257], [1.717, 7.495, 18.349], [6.372, 1.686, 14.506], [5.399, 7.71, 23.55], [1.898, 2.461, 23.552], [0.147, 9.006, 23.928], [5.362, 8.835, 19.82], [3.636, 10.1, 20.28], [8.864, 5.062, 18.286], [8.898, 0.985, 22.162], [1.885, 8.889, 19.924], [5.396, 8.958, 21.966], [7.196, 0.984, 18.78], [7.238, 10.154, 20.356], [5.399, 6.236, 22.16], [0.145, 2.487, 15.901], [7.146, 9.007, 23.925], [1.784, 10.063, 18.26], [7.148, 3.758, 23.926], [3.665, 9.679, 16.499], [0.145, 3.757, 23.924], [0.148, 5.125, 22.45], [8.899, 7.71, 23.553], [8.899, 6.237, 22.162], [0.109, 10.086, 20.312], [8.694, 3.685, 19.83], [8.242, 3.441, 14.644], [4.182, 2.554, 14.094], [2.015, 6.577, 14.3], [0.666, 7.766, 12.844], [3.792, 0.921, 18.005], [5.404, 5.064, 18.27], [7.197, 7.678, 19.811], [5.64, 10.164, 18.337], [1.893, 4.896, 18.143], [7.243, 7.172, 16.411], [8.207, 10.225, 14.987], [0.003, 0.924, 17.619], [9.243, 7.553, 18.154], [0.736, 0.702, 13.499], [5.333, 4.606, 13.933], [3.281, 2.23, 16.15], [5.113, 8.114, 16.013], [9.118, 8.541, 16.127], [0.104, 7.468, 20.278]]}, "structure_after_r2SCAN": {"cell_angstrom": [10.5, 10.5, 29.0], "elements": "O O O O O O Si O Si Si Si O O O O O Si Si Si O O O O O O Si Si Si O O O Si O O O O Si O O O O Si O O O O Si Si O O Si Si O O Si O O O O O Si Si Si Si O O O Si O O O Si O O Hf O O Hf Hf Hf O O O Hf O O O O Hf O O O Hf O O Hf O O O O Hf O Hf O O Hf O O O O O O Hf Hf Hf O Hf Hf O O O Hf Hf O Hf O O O Hf O Hf O O O O O O O O Hf Hf O O Hf Ba Dy Dy O Dy O O O O O O Dy O Ba O O Dy Dy O", "tags": "0100011001001011101011011001110111101000011011110111000011000001101010102222111211211221221221212221112212222111221111111222111212112121212222111111111111111111111", "positions_angstrom": [[2.609, 7.785, 8.058], [6.769, 5.56, 11.591], [5.663, 5.964, 8.275], [4.306, 8.141, 6.11], [8.296, 1.01, 5.947], [7.539, 8.055, 11.825], [9.233, 2.341, 10.961], [8.242, 5.737, 7.27], [5.286, 4.387, 8.209], [0.462, 6.646, 11.674], [10.488, 8.053, 6.224], [6.395, 3.799, 7.2], [2.114, 4.184, 9.842], [2.153, 3.563, 5.49], [5.479, 3.695, 9.612], [1.152, 9.66, 9.392], [2.593, 4.304, 11.41], [8.825, 5.439, 5.784], [1.25, 8.101, 8.924], [3.838, 4.085, 7.547], [5.293, 1.168, 10.16], [2.713, 2.92, 12.182], [0.274, 1.742, 5.78], [7.705, 2.382, 10.377], [7.274, 0.137, 12.263], [6.728, 1.001, 6.277], [0.624, 3.317, 6.024], [7.081, 0.224, 13.904], [7.803, 6.852, 9.529], [10.092, 3.385, 10.014], [6.477, 1.127, 7.905], [5.856, 0.143, 9.028], [5.093, 9.161, 11.717], [6.899, 9.694, 9.835], [5.728, 3.132, 11.981], [6.797, 8.0, 7.294], [0.954, 3.307, 9.118], [1.538, 8.068, 5.706], [9.853, 0.628, 7.974], [2.889, 5.972, 6.035], [6.051, 10.086, 5.853], [4.405, 9.571, 13.167], [1.435, 1.744, 9.104], [4.785, 4.361, 5.13], [5.852, 9.587, 14.055], [4.024, 5.158, 11.592], [6.111, 2.528, 10.52], [0.345, 0.55, 9.25], [9.567, 6.902, 5.486], [1.458, 5.353, 12.056], [6.693, 9.383, 11.414], [7.888, 6.636, 11.115], [9.976, 4.324, 5.454], [4.895, 9.647, 8.175], [7.15, 6.618, 8.087], [6.222, 2.207, 5.293], [3.699, 0.493, 13.23], [1.038, 7.208, 10.248], [7.487, 4.775, 5.021], [0.604, 3.731, 7.579], [3.409, 4.463, 6.013], [5.507, 8.925, 6.856], [6.265, 3.812, 5.579], [5.502, 4.785, 12.25], [3.546, 8.335, 13.804], [0.049, 7.833, 7.876], [9.376, 2.563, 12.527], [2.859, 7.511, 6.475], [9.394, 6.182, 11.507], [9.984, 9.557, 5.875], [9.959, 0.862, 10.595], [9.77, 0.587, 6.368], [9.397, 3.823, 21.344], [2.404, 9.074, 21.351], [7.647, 10.488, 21.829], [4.147, 1.428, 23.358], [1.68, 2.416, 18.022], [2.529, 8.711, 16.078], [2.543, 3.671, 19.279], [5.899, 2.575, 22.932], [3.791, 6.774, 15.886], [6.242, 2.282, 17.526], [4.152, 9.119, 23.309], [2.064, 3.34, 16.107], [0.877, 9.739, 15.429], [2.4, 6.352, 21.541], [7.65, 6.679, 23.353], [0.622, 4.764, 19.567], [7.649, 5.238, 21.828], [2.4, 3.824, 21.347], [2.664, 4.286, 14.522], [5.902, 3.821, 21.345], [4.148, 10.487, 21.833], [7.686, 5.022, 19.57], [9.399, 9.072, 21.347], [7.642, 6.386, 17.768], [0.65, 6.678, 23.356], [5.897, 1.101, 21.544], [7.649, 1.429, 23.354], [9.156, 10.052, 17.521], [0.629, 6.319, 17.882], [4.124, 5.018, 19.635], [9.398, 2.576, 22.929], [4.15, 3.87, 23.303], [0.924, 6.896, 15.798], [2.401, 7.823, 22.933], [2.399, 1.102, 21.543], [0.648, 1.43, 23.356], [4.151, 6.677, 23.354], [4.178, 2.522, 19.132], [5.822, 7.533, 17.583], [4.164, 7.691, 19.444], [0.649, 10.489, 21.832], [4.149, 5.238, 21.827], [9.447, 8.882, 19.236], [9.327, 2.251, 17.788], [5.921, 3.583, 19.098], [4.175, 6.306, 17.944], [7.615, 2.488, 19.653], [2.374, 7.543, 17.793], [6.504, 1.658, 14.342], [5.9, 7.824, 22.929], [2.399, 2.575, 22.931], [0.648, 9.12, 23.307], [5.883, 8.863, 19.238], [4.14, 10.203, 19.648], [9.367, 5.028, 17.546], [9.399, 1.099, 21.541], [2.383, 8.952, 19.311], [5.897, 9.072, 21.344], [7.698, 1.032, 18.208], [7.754, 10.234, 19.779], [5.9, 6.35, 21.539], [0.519, 2.317, 15.436], [7.646, 9.121, 23.304], [2.304, 10.096, 17.62], [7.649, 3.872, 23.305], [4.29, 9.49, 16.149], [0.646, 3.871, 23.302], [0.649, 5.239, 21.829], [9.4, 7.824, 22.932], [9.4, 6.351, 21.542], [0.596, 10.211, 19.658], [9.244, 3.749, 19.165], [8.416, 3.354, 14.858], [4.326, 2.602, 13.852], [2.325, 6.355, 14.094], [0.658, 7.55, 12.971], [4.346, 0.844, 17.545], [5.908, 5.06, 17.663], [7.663, 7.732, 19.297], [6.202, 10.184, 17.785], [2.425, 4.906, 17.564], [7.702, 7.013, 15.786], [8.376, 10.157, 14.657], [0.452, 0.788, 17.15], [9.53, 7.55, 17.59], [0.961, 0.89, 13.164], [5.452, 4.785, 13.834], [3.524, 2.086, 15.852], [5.628, 7.827, 15.414], [9.52, 8.43, 15.541], [0.624, 7.607, 19.485]]}, "notes_on_the_results": {"known_limit": "Where our DFT code holds a lanthanide's 4f shell in the core, it uses pslibrary's PAW files with an added f projector. That projector was set by agreement with VASP, so a repeat in VASP isn't wholly independent. "}, "run_times": ["melt and quench of 2 cells with the learned potential PET-MAD, 64 runs (163 atoms): 2,041 to 4,757 s each on 4 vCPUs (AMD EPYC, Intel Xeon).", "r²SCAN relaxation in our DFT code, 128 runs (163 atoms): 119 to 1,450 s each on 16 vCPUs (AMD EPYC, Intel Xeon).", "HSE06 single point in our DFT code, 4 runs (163 atoms): 458 to 1,595 s each on 16 vCPUs (AMD EPYC, Intel Xeon)."]}